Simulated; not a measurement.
{"formula": "LiEuLuS3", "space_group": "C2/m", "property": "altermagnetism and spin splitting", "method": {"name": "r²SCAN", "program": "dft", "known_error": "Its classing of a given order agreed with a second analysis for all 137 antiferromagnets in our tests, so it is as sure as the calculated order and structure."}, "notes": ["These values belong to the calculated collinear order, which may well not be the real one, and another order would have others.", "The remaining notes are on the crystal's structure and ground state.", "r²SCAN can make the volume of a compound of divalent Eu 5% too small.", "r²SCAN can choose the wrong magnetic order in a metal."], "caution": "The crystal's structure or ground state is in some doubt; see the notes after the results.", "structure": {"cell": {"a": 16.602, "b": 3.868, "c": 8.144, "beta": 104.18}, "sites": [["Li", "4i", 0.0025, 0, 0.6991], ["Eu", "4i", 0.3648, 0, 0.934], ["Lu", "4i", 0.3342, 0, 0.4127], ["S", "2a", 0, 0, 0], ["S", "2d", 0, 0.5, 0.5], ["S", "4i", 0.1681, 0, 0.3582], ["S", "4i", 0.1749, 0, 0.8149]], "relaxed_in": "r²SCAN", "starting_structure": "a calculated one from the Open Quantum Materials Database"}, "values": {"is_altermagnet": false, "largest_spin_moment_within_a_sphere_μB": 6.78}, "ground_state": {"method": "r²SCAN", "program": "dft", "energy_above_hull_meV_per_atom": 11, "magnetic_order": "antiferromagnetic", "kind_of_order_is_decided_in_this_method": false}, "notes_on_the_results": {"notes": ["In the calculated order, spins are parallel out to 7.17 Å, and opposed in all of the Eu–Eu pairs at 7.42 Å and in none at 7.74 Å. The real crystal's pattern can be another.", "It isn't an altermagnet, since a translation takes one spin's atoms to the other's, which makes the two spins' bands the same at every k-point. None of the orders that were searched is one.", "The remaining notes are on the crystal's structure and ground state.", "The magnetic order is undecided, since the lowest states are too close to rank with confidence.", "r²SCAN puts europium's filled 4f states too high, which often closes a gap. In that functional the crystal's electrons nearly fill whole bands, so the real one may well be a semiconductor."]}}